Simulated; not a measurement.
{"material": "A free film of non-polar orthorhombic (Pbcn) Hf0.5Zr0.5O2 with (100) faces, 5 layers of cations thick, at its crystal's own lattice, bare", "series": ["A free film of Hf0.5Zr0.5O2 with faces that come from the fluorite cube's {100}, 5 layers of cations thick, at its crystal's own lattice, bare. What changes is the phase and its face.", "A free film of non-polar orthorhombic (Pbcn) Hf0.5Zr0.5O2 with (100) faces, at its crystal's own lattice, bare. What changes is the thickness.", "A free film of a compound in the phase non-polar orthorhombic (Pbcn) with (100) faces, 5 layers of cations thick, at its crystal's own lattice, bare. What changes is the compound."], "method": "Plane-wave PAW DFT in VASP 6.6.1, with static nuclei and a 600 eV cutoff, on a neutral periodic film of Hf5Zr5O20 with 14 Å of vacuum and a dipole correction. It was cut from the crystal's r²SCAN+rVV10 structure (indexed on a cell of 4.949, 5.694 and 5.209 Å at 90.0°, 90.0° and 90.0°), with a face of 5.209 × 5.694 Å at 90.0°. Hf and Zr fill alternate planes, which cross the film. Energies are on a 2×2 k-mesh that is shifted off Γ. Levels are on a 2×2 one with Γ, which can miss a band's edge, and so are HSE06's energies, as differences from r²SCAN+rVV10's. One-shot HSE06 is HSE06's energy and levels on r²SCAN+rVV10's orbitals, without self-consistency. There is no vibrational energy, substrate or electrode. The learned potential PET-MAD, with an electrostatic term of ours, relaxed 192 arrangements of a face on 1 cut between the layers of cations, with the inside held, and then 20 whole films. It also relaxed 15 starts made from the forms that like films take at another thickness or strain, in a smaller cell or in a like compound, or from its own with Hf and Zr exchanged. With steps from PET-MAD, r²SCAN+rVV10 relaxed 3 structures, and this is the lowest that keeps the phase. The others ended +0.14 and -1.76 eV from it. No larger cell was searched, and no other phase unless this film or a like one fell into it. Every atom was free, with no symmetry. The other functionals' values are single points on that structure and on its crystal's. Quantum ESPRESSO's are from its version 7.5, on PseudoDojo's norm-conserving files at 90 Ry. By our own marks, a film keeps its phase if at most a twentieth of its middle layers' bonds break, as few are new, and as vectors they lie within 0.35 Å of the crystal's on average. A bond that moves by over 1.2 Å counts as broken.", "known_errors": ["r²SCAN+rVV10's bare surface energies, as means over Wulff shapes, against 17 measured on oxides, nearly all by calorimetry on powders: 28% off on average (our mark is 25%), and 7 are too large in size; the changes between them are 79% off (mark 50%), and 37 of 49 go the right way. This missed our marks. The measurements disagree too: monoclinic ZrO2 has 3.45 J/m² by its heat of solution (Radha et al., 2009), and 1.93 by that of adsorbing water (Drazin and Castro, 2015).", "r²SCAN+rVV10's shifts of the outer atoms, against 18 from diffraction on TiO2, Al2O3, MgO and ZnO: 64% off on average (our mark is 40%), and 12 are too large in size; 16 of 18 have the right sign. This missed our marks.", "The crystals' ionisation energies in HSE06, one-shot or self-consistent, against 9 from photoemission on oxides and GaN: 7% off on average (our mark is 10%), and 3 are too large in size; the changes between them are 71% off (mark 50%), and 24 of 27 go the right way. This missed our marks.", "A search with twice the effort, from another seed, found a lower form, by over 0.02 J/m², in 0 of 40 bare films that keep their phase. The largest gain was 0.00 J/m², or 0% of their mean surface energy.", "The records give the forms so found, but a film with no such start may have missed as much.", "In PBEsol, Quantum ESPRESSO's energies for each area differ from VASP's by 1.1% on average, in 82 of our bare films.", "On average over the 306 of our bare Hf0.5Zr0.5O2 films that had both, one-shot HSE06 differs from self-consistent HSE06 by 0.2% in the energy for each area, +0.05 eV (+0.6%) in the ionisation energy and +0.13 eV (+2.4%) in the gap."], "doubts": ["Some of these results are doubtful; see the notes after them."], "thickness_at_the_crystal's_density_nm": 1.24, "r²SCAN+rVV10_phase": "Of the 24 bonds that its middle has as cut, it has broken 0, and it has made 0 new. As vectors they lie 0.04 Å from the crystal's. The coordination there is 5.9. So it keeps its phase. It is only metastable, as another film that was found lies 1.76 eV a cell (176 meV per cation) lower in r²SCAN+rVV10, at the same lattice. Of the 24 bonds that that one's middle has as cut, it has broken 12, and it has made 6 new. As vectors they lie 1.22 Å from the crystal's. The coordination there is 5.9. So it has left its phase, as it was cut. Of the compound's crystals that we calculated, each turned and strained to fit, the nearest to its middle is monoclinic (P2₁/c), with the atoms a root-mean-square 0.52 Å off, and the next is polar orthorhombic (Pca2₁), at 0.82 Å. That is no close fit.", "energies": {"about": "The film's energy over that of its crystal, for the area of its two faces, so it's their mean.", "surface_energy_J_per_m2": {"r²SCAN+rVV10": 2.257, "r²SCAN": 2.035, "PBEsol": 1.858, "LDA": 2.058, "one-shot HSE06": 1.887, "HSE06": 1.881, "PBEsol in Quantum ESPRESSO": 1.856, "spread_as_percent_of_the_main_value": 18}, "the_compound's_usual_phase": "monoclinic (P2₁/c)", "the_film's_energy_over_that_phase's_crystal_meV_per_cation": {"r²SCAN+rVV10": 967.5, "r²SCAN": 860.9, "PBEsol": 834.3, "LDA": 956.4, "one-shot HSE06": 780.7, "HSE06": 780.4}, "its_own_crystal's_part_of_that_meV_per_cation": {"r²SCAN+rVV10": 131.9, "r²SCAN": 107.4, "PBEsol": 146.2, "LDA": 194.4, "one-shot HSE06": 82.2, "HSE06": 84.1}}, "r²SCAN+rVV10_stress": {"about": "The film's stress beyond its crystal's, as the mean of its two faces. It's positive where a face would shrink, and x is along the cell's first axis.", "surface_stress_N_per_m": {"xx": -3.68, "yy": -0.62, "xy": 0.0}}, "levels_eV": {"the_top's_vacuum_over_the_bottom's": {"r²SCAN+rVV10": 0.0, "r²SCAN": 0.0, "PBEsol": 0.0, "LDA": 0.0, "HSE06": 0.0}, "about_the_edges": "Against the vacuum beside each face. The film's own edges are its last filled and first empty levels, wherever in the film they lie. The crystal's edges are those of the bulk, placed by the mean potential at the middle layers' cations, so they leave out surface states and confinement.", "the_film's_own_edges": {"r²SCAN+rVV10": {"top": {"ionisation_energy": 7.59, "electron_affinity": 3.05}, "bottom": {"ionisation_energy": 7.58, "electron_affinity": 3.05}, "gap": 4.54}, "one-shot HSE06": {"top": {"ionisation_energy": 8.34, "electron_affinity": 2.71}, "bottom": {"ionisation_energy": 8.34, "electron_affinity": 2.71}, "gap": 5.63}, "HSE06": {"top": {"ionisation_energy": 8.33, "electron_affinity": 2.78}, "bottom": {"ionisation_energy": 8.32, "electron_affinity": 2.77}, "gap": 5.55}}, "the_crystal's_edges": {"r²SCAN+rVV10": {"top": {"ionisation_energy": 7.94, "electron_affinity": 2.75}, "bottom": {"ionisation_energy": 7.94, "electron_affinity": 2.75}, "gap": 5.19}, "one-shot HSE06": {"top": {"ionisation_energy": 8.69, "electron_affinity": 2.29}, "bottom": {"ionisation_energy": 8.68, "electron_affinity": 2.29}, "gap": 6.4}, "HSE06": {"top": {"ionisation_energy": 8.69, "electron_affinity": 2.4}, "bottom": {"ionisation_energy": 8.69, "electron_affinity": 2.4}, "gap": 6.29}}}, "r²SCAN+rVV10_structure": {"about": "Coordinations are Hoppe's effective ones, with their weighted bond lengths. An anion's charge is Bader's, with its hydrogens'. A face's anions are those down to 1.2 Å under its outer layer of cations.", "space_group_within_0.05_A": "P2", "its_cut_leaves_two_like_faces": true, "the_crystal": {"coordination": 5.8, "bond_A": 2.089, "bader_charge_e": 2.68, "anions": ["8 O on 3 cations at 2.10 Å, -1.34 e"]}, "layers_of_cations_from_the_top": {"coordination": [4.7, 5.9, 5.9, 5.9, 4.7], "bond_A": [2.018, 2.09, 2.089, 2.09, 2.018], "bader_charge_e": [2.56, 2.68, 2.68, 2.68, 2.56]}, "spacings_between_them_A": [2.452, 2.481, 2.48, 2.452], "their_changes_from_the_crystal's_percent": [-0.9, 0.2, 0.2, -0.9], "each_face's_anions_and_any_foreign_ones_inside": {"top": ["2 O on 2 cations at 1.97 Å, -1.23 e", "1 O on 3 cations at 2.08 Å, -1.32 e"], "bottom": ["2 O on 2 cations at 1.97 Å, -1.23 e", "1 O on 3 cations at 2.08 Å, -1.32 e"]}, "cell_A": [[5.209, 0.0, 0.0], [0.0, 5.694, 0.0], [0.0, 0.0, 26.0]], "fractional_positions": {"O": "0.9127 0.9055 0.7303; 0.4070 0.0962 0.7302; 0.5606 0.9007 0.6445; 0.0596 0.0937 0.6419; 0.0679 0.5906 0.6415; 0.5664 0.4030 0.6402; 0.9248 0.3947 0.5527; 0.4211 0.6033 0.5522; 0.4209 0.1047 0.5430; 0.9229 0.8907 0.5421; 0.5762 0.8907 0.4579; 0.0782 0.1047 0.4570; 0.0780 0.6033 0.4478; 0.5744 0.3948 0.4473; 0.9326 0.4028 0.3598; 0.4311 0.5906 0.3585; 0.4396 0.0937 0.3581; 0.9385 0.9006 0.3555; 0.0924 0.0964 0.2698; 0.5865 0.9053 0.2697", "Zr": "0.7145 0.1482 0.6915; 0.7518 0.6786 0.5956; 0.7496 0.1822 0.5000; 0.7474 0.6786 0.4044; 0.7847 0.1482 0.3084", "Hf": "0.2138 0.8572 0.6879; 0.2531 0.3247 0.5952; 0.2496 0.8215 0.5000; 0.2461 0.3247 0.4048; 0.2854 0.8573 0.3121"}}, "notes_on_the_results": {"doubts": ["Any faces with which it leaves its phase are passed over, so its faces needn't be those that it has at other thicknesses.", "No barrier towards the lower film was calculated, so this one may only rest on a shoulder on the way there."]}, "run_times": ["a search of the faces with the learned potential PET-MAD, 2 runs (30 atoms): 82 to 258 s each on 16 vCPUs (AMD EPYC).", "relaxations with the learned potential PET-MAD, 2 runs (30 atoms): 48 to 62 s each on 8 vCPUs (AMD EPYC, Intel Xeon).", "a film's PBEsol single point in Quantum ESPRESSO (30 atoms): 359 s on 16 vCPUs (Intel Xeon).", "a crystal's PBEsol single point in Quantum ESPRESSO (12 atoms): 60 s on 8 vCPUs (AMD EPYC)."]}